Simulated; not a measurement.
{"formula": "Ti2FePdCu2Al2", "space_group": "P-4m2", "property": "electric field gradients and quadrupole couplings", "method": {"name": "r²SCAN", "program": "our DFT code", "known_error": "In our tests on 74 crystals, none a known magnet or with a U, 83 quadrupole couplings lay typically 10% from the measured ones, but small ones can be far off, and in four salts with nearly degenerate d orbitals Fe's Mössbauer splittings were mostly 1.6 to 3 times too large."}, "notes": ["The gradients are for atoms at rest. Vzz is the tensor's principal value of largest size. A coupling is the size of eQVzz/h, for the isotope's tabulated quadrupole moment Q (Stone, IAEA, INDC(NDS)-0833, 2021). A site's number counts its element's sites in the structure's order.", "The gradient at Pd is what is left of large parts that cancel. In our repeats of gradients over 0.3 × 10²¹ V/m² that passed our other checks, our DFT code's and VASP's sizes differed by over a quarter at 3 of 36 sites of Pd and 12 of 55 of Pt.", "The gradients are those of the magnetic state, whose order, uneven filling of the orbitals or slight distortion can give a site a gradient or an asymmetry that the structure's symmetry forbids. Where it makes a site's atoms differ, the largest is given. An NQR line leaves out the hyperfine field of that order, which would split it.", "The remaining notes are on the crystal's structure and ground state.", "r²SCAN puts the magnetic metals Cr, Fe and Co too low in energy beside many of their compounds, so one that has been made can seem unstable, most of all where that element is among its competing phases.", "r²SCAN can give a metal moments that are too large, or that the real one lacks, and can choose the wrong order."], "caution": "Some of these results are doubtful; see the notes after them.", "values": {"sites": {"Ti": {"Vzz_1e21_V_per_m2": -0.8, "asymmetry": 0.35, "isotope": "49Ti", "quadrupole_coupling_size_MHz": 4.79, "highest_NQR_line_MHz": 1.01}, "Fe": {"Vzz_1e21_V_per_m2": 0.21, "asymmetry": 0.0}, "Pd": {"Vzz_1e21_V_per_m2": -0.84, "asymmetry": 0.0, "isotope": "105Pd", "quadrupole_coupling_size_MHz": 13.4, "highest_NQR_line_MHz": 4.03}, "Cu1": {"Vzz_1e21_V_per_m2": 1.2, "asymmetry": 0.0, "Vzz_axis": "along c", "isotope": "63Cu", "quadrupole_coupling_size_MHz": 6.36, "highest_NQR_line_MHz": 3.18}, "Cu2": {"Vzz_1e21_V_per_m2": -0.85, "asymmetry": 0.0, "Vzz_axis": "along c", "isotope": "63Cu", "quadrupole_coupling_size_MHz": 4.52, "highest_NQR_line_MHz": 2.26}, "Al": {"Vzz_1e21_V_per_m2": -0.43, "asymmetry": 0.32, "isotope": "27Al", "quadrupole_coupling_size_MHz": 1.51, "highest_NQR_line_MHz": 0.443}}}, "structure": {"cell": {"a": 4.243, "c": 6.093}, "sites": [["Ti", "2g", 0, 0.5, 0.2396], ["Fe", "1a", 0, 0, 0], ["Pd", "1c", 0.5, 0.5, 0.5], ["Cu", "1b", 0.5, 0.5, 0], ["Cu", "1d", 0, 0, 0.5], ["Al", "2g", 0, 0.5, 0.759]], "relaxed_in": "r²SCAN", "starting_structure": "a calculated one from the Open Quantum Materials Database"}, "ground_state": {"method": "r²SCAN", "program": "our DFT code", "energy_above_hull_meV_per_atom": 11, "magnetic_order": "antiferromagnetic"}, "notes_on_the_results": {"notes": ["By Löwdin's projections, Cu1's d orbitals hold 9.67 electrons, and dxy + dx²−y² − (dxz + dyz)/2 − dz² is −0.01, with z along the axis of Vzz; Cu2's d orbitals hold 9.69 electrons, and dxy + dx²−y² − (dxz + dyz)/2 − dz² is +0.01, with z along the axis of Vzz. These counts move charge from anions to cations, so they compare only between sites with like neighbours, and to about 0.03 electron. A positive imbalance makes Vzz more positive, but uneven p orbitals, which aren't counted, often outweigh it.", "At Ti, Fe, Pd and Al, a coarser mesh of k-points may change the gradient by up to a quarter, or by 0.04 × 10²¹ V/m² where it is small."]}, "run_times": {"this_property": ["Our DFT code, r²SCAN single point with electric field gradients, 2 runs (16 atoms, spin-polarised): 55 s (392 k-points) and 2.2 min (864 k-points) on 16 vCPUs (AMD EPYC).", "Our DFT code, r²SCAN single point (16 atoms, 392 k-points, spin-polarised): 64 s on 16 vCPUs (AMD EPYC).", "Together these used 67 vCPU-minutes."]}}